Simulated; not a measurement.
{"formula": "Ag3BiSb2S6", "space_group": "P-1", "property": "spin–orbit splittings at the band edges", "method": {"name": "r²SCAN with spin–orbit coupling", "program": "dft", "known_error": "In our tests on 11 semiconductors with no atom heavier than tellurium, r²SCAN's split-off energies were typically 5% under the measured ones (in Carrier and Wei, arXiv:cond-mat/0403409), while its gaps are usually too narrow, and its spin splittings have had only one test against measurement (Sakano et al., arXiv:1205.3005)."}, "notes": ["The bands, and so the gap, were made self-consistent with spin–orbit coupling, with no atom moved.", "The crystal has an inversion, which with time reversal keeps every level twofold, so no band's spins are split.", "Coordinates of k are in the reciprocal axes of the conventional cell.", "The remaining notes are on the crystal's structure and ground state.", "r²SCAN puts Cu's and Ag's filled d levels too high, so such a compound's gap is typically 0.6 to 1.1 eV too narrow, and can close.", "With spin–orbit coupling a gap in r²SCAN is usually too narrow, so it needn't be nearer the real one than the gap without."], "caution": "The crystal's structure or ground state is in some doubt; see the notes after the results.", "structure": {"cell": {"a": 7.84, "b": 8.352, "c": 8.956, "alpha": 100.04, "beta": 104.15, "gamma": 90.11}, "sites": [["Ag", "2i", 0.0068, 0.243, 0.4992], ["Ag", "2i", 0.0989, 0.9199, 0.1414], ["Ag", "2i", 0.2901, 0.582, 0.8476], ["Bi", "2i", 0.4953, 0.7475, 0.4949], ["Sb", "2i", 0.172, 0.4187, 0.1722], ["Sb", "2i", 0.3615, 0.0849, 0.8332], ["S", "2i", 0.0229, 0.8008, 0.7991], ["S", "2i", 0.1446, 0.2966, 0.7965], ["S", "2i", 0.2401, 0.5213, 0.462], ["S", "2i", 0.2703, 0.9798, 0.5409], ["S", "2i", 0.3727, 0.7548, 0.1693], ["S", "2i", 0.4434, 0.2666, 0.1851]], "relaxed_in": "r²SCAN", "starting_structure": "a calculated one from the Open Quantum Materials Database"}, "values": {"r²SCAN_gap_without_the_coupling_eV": 1.42, "r²SCAN_gap_with_the_coupling_eV": 1.1, "valence_top_at": "zone-boundary point k = (0, 0, 0.5)", "conduction_bottom_at": "near k = (−0.25, 0.04, 0.54)", "valence_spin_splitting_meV": 0, "valence_spin_splitting_coefficient_α_eV_Å": 0, "conduction_spin_splitting_meV": 0, "conduction_spin_splitting_coefficient_α_eV_Å": 0}, "ground_state": {"method": "r²SCAN", "program": "dft", "energy_above_hull_meV_per_atom": 7, "magnetic_order": "none"}, "notes_on_the_results": {"notes": ["Without the coupling, neither edge is a threefold level that lies clear of the other bands, so no split-off energy is given.", "The remaining notes are on the crystal's structure and ground state.", "The ground state's band edges weren't searched for again with spin–orbit coupling, so its gap with that may be too wide."]}, "run_times": {"this_property": ["r²SCAN+SOC single point with band energies (24 atoms, 18 k-points, with a search for the band edges over many further k-points): 36 s on 16 vCPUs (AMD EPYC)."]}}